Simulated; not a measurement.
{"material": "Mg2Ni3Si", "structure_type": "space group R-3m", "space_group": "R-3m (166)", "method": "Plane-wave PAW DFT, on a perfect, fully ordered crystal. r²SCAN, PBEsol and RPBE each relaxed it at 0 K within its space group, and searched its primitive cell for a lower electronic or magnetic state. Each keeps its own lattice. The main method is r²SCAN, whose lattice and moments any further method takes, with no such search. Spin–orbit coupling is left out unless it's named. The linearised Boltzmann equation was solved with harmonic phonons and their couplings from density-functional perturbation theory. It leaves out thermal expansion, anharmonicity, defects, and scattering by other electrons or by spins. A mean resistivity is that of the mean conductivity. A mean free path is the Fermi surface's ρλ over the resistivity, unless it's weighted by the current.", "lab_check": "This method missed its lab check. At room temperature the main method differed from the measured phonon-limited resistivities of 10 compounds by a factor of 1.6 on average (7 too low). Studies of one compound can differ by 70%. It differed from 16 less certain values, most of which include defects' resistance, by a factor of 1.9 on average (15 too low).", "conventional_cell_by_method": {"r²SCAN": {"a_A": 4.9487, "c_A": 10.9702}, "PBEsol": {"a_A": 4.9417, "c_A": 10.9522}, "RPBE": {"a_A": 5.0534, "c_A": 11.1571}}, "primitive_cell_in_r²SCAN": {"vectors_A": [[2.4744, 1.4286, 3.6567], [-2.4744, 1.4286, 3.6567], [0.0, -2.8572, 3.6567]], "fractional_sites": [["Mg", 0.3746, 0.3746, 0.3746], ["Mg", 0.6254, 0.6254, 0.6254], ["Ni", 0.0, 0.0, 0.5], ["Ni", 0.5, 0.0, 0.0], ["Ni", 0.0, 0.5, 0.0], ["Si", 0.0, 0.0, 0.0]]}, "by_method": {"r²SCAN": {"resistivity_uohm_cm": {"295 K": {"along a": 23.8, "along c": 6.68, "mean": 12.8}, "373 K": {"along a": 31.0, "along c": 8.73, "mean": 16.7}, "673 K": {"along a": 56.0, "along c": 16.1, "mean": 30.6}}, "at_295_K": {"mean_free_path_nm": {"along a": 11.7, "along c": 13.3}, "current_weighted_mean_free_path_nm": {"along a": 14.2, "along c": 14.6}}, "on_the_0_K_Fermi_surface": {"electron_phonon_coupling": 0.154, "transport_coupling": {"along a": 0.164, "along c": 0.175}, "log_mean_phonon_meV": 23.2, "squared_plasma_energy_eV2": {"along a": 7.21, "along c": 28.0}}}, "PBEsol": {"resistivity_uohm_cm": {"295 K": {"along a": 24.7, "along c": 6.95, "mean": 13.3}, "373 K": {"along a": 31.7, "along c": 8.99, "mean": 17.2}, "673 K": {"along a": 55.7, "along c": 16.2, "mean": 30.8}}, "at_295_K": {"mean_free_path_nm": {"along a": 11.8, "along c": 13.0}, "current_weighted_mean_free_path_nm": {"along a": 14.3, "along c": 14.5}}, "on_the_0_K_Fermi_surface": {"electron_phonon_coupling": 0.144, "transport_coupling": {"along a": 0.157, "along c": 0.164}, "log_mean_phonon_meV": 23.0, "squared_plasma_energy_eV2": {"along a": 6.34, "along c": 24.5}}}, "RPBE": {"resistivity_uohm_cm": {"295 K": {"along a": 26.9, "along c": 7.45, "mean": 14.4}, "373 K": {"along a": 34.5, "along c": 9.66, "mean": 18.6}, "673 K": {"along a": 60.6, "along c": 17.4, "mean": 33.2}}, "at_295_K": {"mean_free_path_nm": {"along a": 11.1, "along c": 12.5}, "current_weighted_mean_free_path_nm": {"along a": 13.4, "along c": 13.7}}, "on_the_0_K_Fermi_surface": {"electron_phonon_coupling": 0.146, "transport_coupling": {"along a": 0.164, "along c": 0.169}, "log_mean_phonon_meV": 21.4, "squared_plasma_energy_eV2": {"along a": 6.09, "along c": 24.0}}}}, "mean_resistivity_at_295_K": {"range_across_methods_as_percent_of_their_mean": 12.0, "over_copper's_in_the_same_functional": {"r²SCAN": 7.74, "PBEsol": 8.23, "RPBE": 7.72}}, "convergence_in_r²SCAN_at_295_K": {"meshes": {"electrons": [16, 16, 16], "phonons": [4, 4, 4], "scattering": [16, 16, 16]}, "compared_with": "only a scattering mesh of half the divisions", "largest_change_of_the_resistivity_along_an_axis_percent": -0.3}, "run_times": ["r²SCAN relaxation of the crystal, with a search for lower electronic states, in the DFT code (6 atoms): 97 s on 32 vCPUs (AMD EPYC 9755).", "PBEsol relaxation of the crystal, with a search for lower electronic states, in the DFT code (6 atoms): 76 s on 32 vCPUs (Intel Xeon).", "RPBE relaxation of the crystal, with a search for lower electronic states, in the DFT code (6 atoms): 42 s on 32 vCPUs (AMD EPYC).", "r²SCAN phonons and phonon-limited resistivity, in the DFT code, 2 runs (6 atoms): 115 to 116 s each on one H100.", "PBEsol phonons and phonon-limited resistivity, in the DFT code (6 atoms): 118 s on one H100.", "RPBE phonons and phonon-limited resistivity, in the DFT code, 2 runs (6 atoms): 76 to 79 s each on one H100.", "PBEsol phonons and phonon-limited resistivity, in the DFT code (6 atoms): 3,466 s on 32 vCPUs (Intel Xeon)."]}